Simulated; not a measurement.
{"material": "amorphous La₀.₇Be₀.₃O₁.₃₅ on SiGe", "family": "amorphous insulators on silicon, germanium and other cubic channels", "design": {"channel": "SiGe", "host": "La", "guest": "Be", "share": 0.3, "nitrogen": 0}, "what": "one periodic stack of amorphous La₀.₇Be₀.₃O₁.₃₅ and SiGe(001), with two interfaces", "formula": "Be15La34Ge44O82Si44", "method": "A stack is periodic, with two abrupt interfaces on SiGe(001), and has no native oxide, interlayer, hydrogen or fixed charge. The insulator has just enough extra anions to take the electrons of the faces' cut bonds. The channel is an unstrained, ordered cell of eight atoms, and not a random alloy. The insulator was melted and quenched between the faces by the learned potential PET-MAD, with every mass set to 25 u, under restraints that keep the channel whole, its back bonds free of anions, the anions apart and the film unpolarised. Then r²SCAN relaxed it for up to about eight steps at one k-point, with the channel's inner planes held, and lined up the two sides by the potentials at their atoms. The insulator's edges are medians over 6 cells of the glass alone, which PET-MAD quenched and r²SCAN relaxed. They are from PBE0 with 1/ε∞ of exact exchange, in one snapshot of PET-MAD's zero-point and 300 K vibrations. The channel's edges are HSE06's at r²SCAN's lattice, with the valence edge raised as spin–orbit coupling raises r²SCAN's. The code is our DFT code, but for the channel's lattice and spin–orbit shift and the glass's ε∞, which are VASP's.", "check_against_measurements": {"summary": "This method failed its check, against internal photoemission from one group on 12 channels and photoemission from seven groups on silicon. Between channels, a change in the insulator's conduction edge over the channel's valence edge was 0.68 eV off (root mean square), where 0.5 was allowed and predicting no change gives 0.70. A change of insulator was 0.69 eV off for electrons, against 0.64, and 0.87 for holes, against 0.92. Without silica, both were about twice as far off as predicting no change. Against internal photoemission, the conduction edges of insulators other than silica lay 0.5 eV too low on silicon, on average, and 0.5 eV too high on germanium. Barriers for holes were 0.7 eV too high on average, and Al₂O₃'s and HfO₂'s on silicon 0.9 to 2.3 eV too high. Nine of the alloy channels weren't compared, SiGe among them. The channel's gap, which the barrier for electrons subtracts, is unchecked, as are the density, the permittivity and the bonds.", "properties": {}}, "caveats": ["The potential feels no long-range field, and it sets where the ions near the interface end up, and so the interface's dipole. Melting eight pairs again in r²SCAN moved their mean barriers by up to 0.7 eV, and the standard errors leave that out.", "A stack has a gap if r²SCAN gives it over 0.3 eV at its one k-point. The others are averaged in, and the mean is unsound if they are the majority.", "By our own rule, a cell is partly crystallised if its cations' strongest Bragg peak is over half a perfect crystal's. Glassy ones have 0.15 to 0.4 of it, and some lie between.", "The hybrid's gaps of these glasses can miss those of real films by about 2 eV either way. Silica's is 9.9 eV against a measured 8.9 (Afanas'ev and Stesmans, 2000)."], "this_stack": {"electron_barrier_ev": 2.358, "hole_barrier_ev": 2.437, "r2scan_gap_at_one_k_point_ev": 1.124}, "mean_of_all_stacks": {"electron_barrier_ev": 2.443, "hole_barrier_ev": 2.351, "percent_with_a_gap": 100.0}, "partly_crystallised": false, "strongest_bragg_peak_of_the_cations": 0.17, "mean_atom_of_the_channel_faces": {"bonds_to_insulator_anions": 2.062, "bonds_to_insulator_cations": 0.062, "bonds_along_the_face": 0.0, "share_with_under_four_bonds": 0.0}, "largest_force_left_ev_angstrom": 0.23, "quench_ps": 13.8, "structure_from_learned_potential": {"lattice_angstrom": [[11.106, 0.0, 0.0], [0.0, 11.106, 0.0], [0.0, 0.0, 31.422]], "sites_fractional": [["Si", 0.0279, 0.0308, 0.4445], ["Ge", 0.2439, 0.246, 0.4392], ["Si", 0.9976, 0.4669, 0.4426], ["Ge", 0.2759, 0.7678, 0.4489], ["Si", 0.4917, 0.9739, 0.443], ["Ge", 0.7737, 0.2677, 0.435], ["Si", 0.5361, 0.5177, 0.4398], ["Ge", 0.736, 0.7392, 0.4422], ["Si", 0.126, 0.3749, 0.3934], ["Ge", 0.3891, 0.1217, 0.4002], ["Si", 0.1298, 0.8803, 0.4033], ["Ge", 0.384, 0.626, 0.4006], ["Si", 0.6312, 0.3818, 0.3939], ["Ge", 0.8862, 0.1174, 0.3962], ["Si", 0.621, 0.871, 0.3963], ["Ge", 0.8919, 0.6244, 0.403], ["Si", 0.0036, 0.2484, 0.3518], ["Ge", 0.2505, 0.0027, 0.3554], ["Si", 0.0092, 0.7533, 0.3571], ["Ge", 0.252, 0.5063, 0.354], ["Si", 0.506, 0.2507, 0.3542], ["Ge", 0.7468, 0.9995, 0.3539], ["Si", 0.5014, 0.748, 0.353], ["Ge", 0.7576, 0.5103, 0.3534], ["Si", 0.1223, 0.125, 0.3093], ["Ge", 0.3778, 0.375, 0.3093], ["Si", 0.1223, 0.625, 0.3093], ["Ge", 0.3778, 0.875, 0.3093], ["Si", 0.6223, 0.125, 0.3093], ["Ge", 0.8778, 0.375, 0.3093], ["Si", 0.6223, 0.625, 0.3093], ["Ge", 0.8778, 0.875, 0.3093], ["Si", 0.0027, 0.0, 0.2651], ["Ge", 0.2472, 0.25, 0.2651], ["Si", 0.0027, 0.5, 0.2651], ["Ge", 0.2472, 0.75, 0.2651], ["Si", 0.5027, 0.0, 0.2651], ["Ge", 0.7472, 0.25, 0.2651], ["Si", 0.5027, 0.5, 0.2651], ["Ge", 0.7472, 0.75, 0.2651], ["Si", 0.1223, 0.375, 0.2209], ["Ge", 0.3778, 0.125, 0.2209], ["Si", 0.1223, 0.875, 0.2209], ["Ge", 0.3778, 0.625, 0.2209], ["Si", 0.6223, 0.375, 0.2209], ["Ge", 0.8778, 0.125, 0.2209], ["Si", 0.6223, 0.875, 0.2209], ["Ge", 0.8778, 0.625, 0.2209], ["Si", 0.0027, 0.25, 0.1767], ["Ge", 0.2472, 0.0, 0.1767], ["Si", 0.0027, 0.75, 0.1767], ["Ge", 0.2472, 0.5, 0.1767], ["Si", 0.5027, 0.25, 0.1767], ["Ge", 0.7472, 0.0, 0.1767], ["Si", 0.5027, 0.75, 0.1767], ["Ge", 0.7472, 0.5, 0.1767], ["Si", 0.1223, 0.125, 0.1325], ["Ge", 0.3778, 0.375, 0.1325], ["Si", 0.1223, 0.625, 0.1325], ["Ge", 0.3778, 0.875, 0.1325], ["Si", 0.6223, 0.125, 0.1325], ["Ge", 0.8778, 0.375, 0.1325], ["Si", 0.6223, 0.625, 0.1325], ["Ge", 0.8778, 0.875, 0.1325], ["Si", 0.0031, 0.0019, 0.0868], ["Ge", 0.246, 0.2496, 0.0866], ["Si", 0.0023, 0.5029, 0.0885], ["Ge", 0.2563, 0.7429, 0.0871], ["Si", 0.5068, 0.9968, 0.0905], ["Ge", 0.7528, 0.244, 0.0894], ["Si", 0.5038, 0.4999, 0.0863], ["Ge", 0.744, 0.7543, 0.0876], ["Si", 0.1171, 0.379, 0.0433], ["Ge", 0.3902, 0.1255, 0.0465], ["Si", 0.1285, 0.8712, 0.0459], ["Ge", 0.3924, 0.6278, 0.0368], ["Si", 0.6193, 0.3592, 0.0468], ["Ge", 0.8851, 0.1335, 0.0405], ["Si", 0.6005, 0.8624, 0.0443], ["Ge", 0.8854, 0.634, 0.0436], ["Si", 0.9831, 0.2909, 0.9937], ["Ge", 0.2728, 0.9855, 0.0053], ["Si", 0.0406, 0.7343, 0.9982], ["Ge", 0.2387, 0.506, 0.9976], ["Si", 0.5258, 0.2212, 0.9984], ["Ge", 0.7229, 0.0094, 0.0083], ["Si", 0.4561, 0.7559, 0.9764], ["Ge", 0.7603, 0.4761, 0.009], ["O", 0.1515, 0.1139, 0.5656], ["O", 0.9774, 0.7504, 0.6849], ["O", 0.6743, 0.6713, 0.6447], ["La", 0.1044, 0.334, 0.6447], ["O", 0.4027, 0.3478, 0.8724], ["La", 0.2818, 0.2308, 0.9153], ["O", 0.0891, 0.1345, 0.6867], ["O", 0.404, 0.6815, 0.9338], ["La", 0.5412, 0.8536, 0.5443], ["O", 0.158, 0.73, 0.8754], ["La", 0.3058, 0.5021, 0.5206], ["O", 0.5729, 0.1826, 0.548], ["O", 0.0911, 0.9812, 0.8847], ["O", 0.4142, 0.3523, 0.7571], ["O", 0.7694, 0.8241, 0.8823], ["O", 0.6341, 0.6162, 0.457], ["O", 0.2211, 0.0489, 0.9568], ["La", 0.9867, 0.0352, 0.9402], ["O", 0.435, 0.7486, 0.5966], ["La", 0.3493, 0.2142, 0.5629], ["La", 0.227, 0.0315, 0.6401], ["La", 0.0664, 0.9214, 0.5516], ["La", 0.1616, 0.6695, 0.6802], ["La", 0.8541, 0.7973, 0.6313], ["O", 0.89, 0.2937, 0.6157], ["O", 0.8704, 0.3796, 0.9784], ["O", 0.6948, 0.5127, 0.9585], ["La", 0.2763, 0.8864, 0.8995], ["Be", 0.0506, 0.197, 0.7315], ["Be", 0.879, 0.2491, 0.7249], ["O", 0.384, 0.0556, 0.7833], ["La", 0.4254, 0.5342, 0.6359], ["O", 0.7452, 0.9294, 0.6784], ["O", 0.0782, 0.494, 0.4842], ["O", 0.5566, 0.109, 0.7368], ["La", 0.2058, 0.7068, 0.8016], ["O", 0.9911, 0.8009, 0.9562], ["O", 0.2487, 0.6061, 0.5922], ["O", 0.9574, 0.5165, 0.6205], ["O", 0.5591, 0.4275, 0.6809], ["O", 0.1584, 0.2042, 0.7631], ["Be", 0.8078, 0.4443, 0.9284], ["O", 0.3674, 0.8739, 0.9782], ["O", 0.8228, 0.5193, 0.7307], ["O", 0.0561, 0.5612, 0.7535], ["O", 0.0503, 0.2456, 0.9514], ["O", 0.5884, 0.1599, 0.6319], ["La", 0.5415, 0.8475, 0.6615], ["La", 0.7423, 0.0353, 0.7452], ["O", 0.8979, 0.4182, 0.5433], ["O", 0.6592, 0.1109, 0.8305], ["O", 0.2829, 0.8925, 0.8235], ["O", 0.8957, 0.3637, 0.4554], ["O", 0.6479, 0.9618, 0.5904], ["La", 0.4928, 0.4744, 0.9178], ["O", 0.7205, 0.4773, 0.5969], ["O", 0.4486, 0.4209, 0.5679], ["O", 0.1573, 0.3808, 0.5657], ["Be", 0.6918, 0.6147, 0.6004], ["O", 0.7702, 0.2292, 0.6974], ["O", 0.2656, 0.2974, 0.4922], ["La", 0.7714, 0.4326, 0.6695], ["Be", 0.0197, 0.529, 0.8068], ["O", 0.3582, 0.0264, 0.6976], ["Be", 0.9401, 0.4545, 0.7493], ["O", 0.4191, 0.0257, 0.5872], ["O", 0.9524, 0.6482, 0.8249], ["O", 0.5833, 0.787, 0.9522], ["O", 0.4879, 0.4525, 0.4824], ["Be", 0.798, 0.7463, 0.5339], ["O", 0.242, 0.7118, 0.5001], ["O", 0.9752, 0.0015, 0.4905], ["La", 0.0964, 0.5588, 0.8992], ["La", 0.5601, 0.5082, 0.7529], ["La", 0.2107, 0.3959, 0.7612], ["Be", 0.3951, 0.7501, 0.7329], ["La", 0.826, 0.2417, 0.8353], ["O", 0.8894, 0.5555, 0.9131], ["O", 0.1981, 0.831, 0.6097], ["O", 0.7858, 0.9523, 0.9604], ["O", 0.1499, 0.5011, 0.8288], ["O", 0.7522, 0.8049, 0.4925], ["O", 0.9434, 0.9715, 0.6051], ["La", 0.5666, 0.8026, 0.8078], ["La", 0.6417, 0.3888, 0.5367], ["O", 0.4984, 0.8574, 0.8774], ["O", 0.1217, 0.1429, 0.4544], ["O", 0.4571, 0.2793, 0.9585], ["O", 0.695, 0.6985, 0.562], ["O", 0.9853, 0.3415, 0.7175], ["La", 0.8821, 0.7176, 0.7519], ["La", 0.1917, 0.9932, 0.754], ["O", 0.1284, 0.6248, 0.9812], ["O", 0.4167, 0.6651, 0.7756], ["O", 0.9293, 0.4181, 0.8005], ["O", 0.2995, 0.2353, 0.6345], ["Be", 0.6177, 0.1384, 0.5047], ["O", 0.5618, 0.0263, 0.4842], ["La", 0.4921, 0.232, 0.8138], ["O", 0.7624, 0.367, 0.8907], ["Be", 0.3492, 0.0117, 0.8271], ["O", 0.2322, 0.4686, 0.6825], ["O", 0.9208, 0.1535, 0.7568], ["O", 0.6828, 0.6506, 0.7864], ["Be", 0.4514, 0.0101, 0.7399], ["O", 0.6218, 0.1199, 0.9804], ["O", 0.591, 0.6298, 0.8809], ["Be", 0.5261, 0.7397, 0.9033], ["La", 0.7842, 0.7254, 0.9439], ["La", 0.7925, 0.1099, 0.6317], ["O", 0.4972, 0.8685, 0.7374], ["La", 0.9467, 0.8739, 0.8443], ["Be", 0.2946, 0.739, 0.5957], ["O", 0.6515, 0.3802, 0.8052], ["O", 0.8586, 0.0764, 0.883], ["O", 0.4228, 0.683, 0.6874], ["O", 0.3614, 0.0876, 0.8681], ["Be", 0.8735, 0.4192, 0.5917], ["La", 0.0417, 0.5755, 0.5576], ["La", 0.4704, 0.2287, 0.6864], ["O", 0.3968, 0.8764, 0.4646], ["O", 0.7079, 0.2287, 0.4849], ["Be", 0.5548, 0.0798, 0.592], ["O", 0.9255, 0.7511, 0.5535], ["La", 0.7665, 0.5437, 0.8427], ["La", 0.6609, 0.0034, 0.8971], ["O", 0.7809, 0.8784, 0.7895], ["La", 0.0375, 0.2639, 0.5249], ["O", 0.2609, 0.4492, 0.9447], ["O", 0.2523, 0.7894, 0.7306], ["O", 0.0486, 0.8532, 0.7803]]}, "structure_after_r2scan": {"lattice_angstrom": [[11.106, 0.0, 0.0], [0.0, 11.106, 0.0], [0.0, 0.0, 31.422]], "sites_fractional": [["Si", 0.019, 0.0334, 0.4433], ["Ge", 0.2351, 0.2422, 0.4394], ["Si", 0.9918, 0.4699, 0.4422], ["Ge", 0.2782, 0.7707, 0.4463], ["Si", 0.4936, 0.9793, 0.4404], ["Ge", 0.7699, 0.2675, 0.4358], ["Si", 0.524, 0.5227, 0.4376], ["Ge", 0.7302, 0.7374, 0.4395], ["Si", 0.1229, 0.3755, 0.3943], ["Ge", 0.3841, 0.1254, 0.4001], ["Si", 0.1245, 0.8793, 0.404], ["Ge", 0.379, 0.63, 0.3973], ["Si", 0.6248, 0.3801, 0.3955], ["Ge", 0.8812, 0.1218, 0.3949], ["Si", 0.621, 0.8727, 0.3947], ["Ge", 0.8856, 0.6238, 0.402], ["Si", 0.003, 0.2497, 0.3513], ["Ge", 0.2484, 0.0008, 0.3556], ["Si", 0.0065, 0.7517, 0.3566], ["Ge", 0.2492, 0.5032, 0.3531], ["Si", 0.5038, 0.2498, 0.3539], ["Ge", 0.7468, 0.9994, 0.3526], ["Si", 0.5016, 0.7497, 0.3515], ["Ge", 0.7536, 0.5061, 0.3536], ["Si", 0.1223, 0.125, 0.3093], ["Ge", 0.3778, 0.375, 0.3093], ["Si", 0.1223, 0.625, 0.3093], ["Ge", 0.3778, 0.875, 0.3093], ["Si", 0.6223, 0.125, 0.3093], ["Ge", 0.8778, 0.375, 0.3093], ["Si", 0.6223, 0.625, 0.3093], ["Ge", 0.8778, 0.875, 0.3093], ["Si", 0.0027, 0.0, 0.2651], ["Ge", 0.2472, 0.25, 0.2651], ["Si", 0.0027, 0.5, 0.2651], ["Ge", 0.2472, 0.75, 0.2651], ["Si", 0.5027, 0.0, 0.2651], ["Ge", 0.7472, 0.25, 0.2651], ["Si", 0.5027, 0.5, 0.2651], ["Ge", 0.7472, 0.75, 0.2651], ["Si", 0.1223, 0.375, 0.2209], ["Ge", 0.3778, 0.125, 0.2209], ["Si", 0.1223, 0.875, 0.2209], ["Ge", 0.3778, 0.625, 0.2209], ["Si", 0.6223, 0.375, 0.2209], ["Ge", 0.8778, 0.125, 0.2209], ["Si", 0.6223, 0.875, 0.2209], ["Ge", 0.8778, 0.625, 0.2209], ["Si", 0.0027, 0.25, 0.1767], ["Ge", 0.2472, 0.0, 0.1767], ["Si", 0.0027, 0.75, 0.1767], ["Ge", 0.2472, 0.5, 0.1767], ["Si", 0.5027, 0.25, 0.1767], ["Ge", 0.7472, 0.0, 0.1767], ["Si", 0.5027, 0.75, 0.1767], ["Ge", 0.7472, 0.5, 0.1767], ["Si", 0.1223, 0.125, 0.1325], ["Ge", 0.3778, 0.375, 0.1325], ["Si", 0.1223, 0.625, 0.1325], ["Ge", 0.3778, 0.875, 0.1325], ["Si", 0.6223, 0.125, 0.1325], ["Ge", 0.8778, 0.375, 0.1325], ["Si", 0.6223, 0.625, 0.1325], ["Ge", 0.8778, 0.875, 0.1325], ["Si", 0.0014, 0.0016, 0.0875], ["Ge", 0.2445, 0.2511, 0.0875], ["Si", 0.9996, 0.5036, 0.0889], ["Ge", 0.2561, 0.7421, 0.0882], ["Si", 0.5031, 0.9991, 0.0903], ["Ge", 0.7519, 0.2447, 0.0893], ["Si", 0.5014, 0.5009, 0.0867], ["Ge", 0.742, 0.7553, 0.0877], ["Si", 0.1136, 0.3771, 0.0443], ["Ge", 0.3809, 0.1251, 0.0459], ["Si", 0.125, 0.8679, 0.0479], ["Ge", 0.3861, 0.6258, 0.0372], ["Si", 0.6165, 0.3607, 0.0469], ["Ge", 0.8817, 0.1288, 0.0405], ["Si", 0.5972, 0.8627, 0.0443], ["Ge", 0.8792, 0.6317, 0.0438], ["Si", 0.9802, 0.2859, 0.9958], ["Ge", 0.262, 0.9821, 0.0055], ["Si", 0.0318, 0.7344, 0.0005], ["Ge", 0.2276, 0.5088, 0.9989], ["Si", 0.5192, 0.2229, 0.9995], ["Ge", 0.7175, 0.0091, 0.0081], ["Si", 0.452, 0.7588, 0.9795], ["Ge", 0.7585, 0.474, 0.0085], ["O", 0.1081, 0.1026, 0.5674], ["O", 0.9213, 0.7454, 0.6793], ["O", 0.6254, 0.6504, 0.6363], ["La", 0.0608, 0.3341, 0.6428], ["O", 0.3719, 0.3487, 0.8739], ["La", 0.2688, 0.2255, 0.9196], ["O", 0.0361, 0.1296, 0.6909], ["O", 0.3954, 0.683, 0.9378], ["La", 0.4895, 0.8442, 0.5395], ["O", 0.1631, 0.7023, 0.8774], ["La", 0.2785, 0.5003, 0.5188], ["O", 0.5792, 0.1708, 0.5505], ["O", 0.0601, 0.9532, 0.8824], ["O", 0.363, 0.3565, 0.7557], ["O", 0.7468, 0.8304, 0.882], ["O", 0.6278, 0.6158, 0.4531], ["O", 0.2, 0.0368, 0.9572], ["La", 0.9687, 0.0351, 0.9354], ["O", 0.3876, 0.7588, 0.5962], ["La", 0.3052, 0.2073, 0.5624], ["La", 0.156, 0.0308, 0.6396], ["La", 0.0106, 0.9159, 0.5506], ["La", 0.1112, 0.6659, 0.6805], ["La", 0.7881, 0.8026, 0.6284], ["O", 0.8605, 0.2711, 0.5973], ["O", 0.8685, 0.3754, 0.9822], ["O", 0.6895, 0.5162, 0.9592], ["La", 0.2583, 0.8724, 0.9008], ["Be", 0.9887, 0.2027, 0.7341], ["Be", 0.8207, 0.2529, 0.7196], ["O", 0.3242, 0.0627, 0.7818], ["La", 0.4041, 0.5563, 0.6326], ["O", 0.684, 0.9297, 0.6765], ["O", 0.0659, 0.5116, 0.4837], ["O", 0.4994, 0.1225, 0.7368], ["La", 0.1625, 0.7149, 0.8011], ["O", 0.9787, 0.8074, 0.9607], ["O", 0.2111, 0.606, 0.5901], ["O", 0.9171, 0.4932, 0.62], ["O", 0.5153, 0.4309, 0.6791], ["O", 0.0914, 0.2075, 0.7674], ["Be", 0.7779, 0.4584, 0.9229], ["O", 0.3652, 0.879, 0.9795], ["O", 0.7728, 0.5264, 0.7293], ["O", 0.009, 0.5663, 0.7491], ["O", 0.0444, 0.2426, 0.9522], ["O", 0.5214, 0.127, 0.6313], ["La", 0.4768, 0.8816, 0.6588], ["La", 0.6828, 0.0386, 0.7411], ["O", 0.8625, 0.4323, 0.5383], ["O", 0.6129, 0.1151, 0.8315], ["O", 0.2764, 0.8777, 0.8257], ["O", 0.8963, 0.3606, 0.4548], ["O", 0.609, 0.9443, 0.5877], ["La", 0.4783, 0.4731, 0.9168], ["O", 0.6879, 0.4623, 0.5922], ["O", 0.4159, 0.4131, 0.5668], ["O", 0.1152, 0.37, 0.5639], ["Be", 0.6531, 0.5997, 0.5922], ["O", 0.7219, 0.2342, 0.6877], ["O", 0.2674, 0.2952, 0.491], ["La", 0.7276, 0.4477, 0.667], ["Be", 0.9758, 0.54, 0.8027], ["O", 0.3114, 0.0268, 0.6936], ["Be", 0.8918, 0.46, 0.7467], ["O", 0.3888, 0.0177, 0.57], ["O", 0.9137, 0.664, 0.819], ["O", 0.5783, 0.7848, 0.954], ["O", 0.4671, 0.4681, 0.4808], ["Be", 0.7599, 0.7309, 0.5316], ["O", 0.2638, 0.7136, 0.4984], ["O", 0.9525, 0.0119, 0.488], ["La", 0.0837, 0.5389, 0.8979], ["La", 0.5091, 0.5131, 0.7517], ["La", 0.159, 0.396, 0.7596], ["Be", 0.3491, 0.7575, 0.7308], ["La", 0.7756, 0.2513, 0.8312], ["O", 0.8732, 0.5541, 0.9089], ["O", 0.1482, 0.832, 0.6063], ["O", 0.7741, 0.9568, 0.9588], ["O", 0.1046, 0.5056, 0.8242], ["O", 0.752, 0.7992, 0.4897], ["O", 0.8929, 0.9763, 0.6044], ["La", 0.5116, 0.8074, 0.8078], ["La", 0.6072, 0.3827, 0.5323], ["O", 0.4794, 0.8609, 0.8819], ["O", 0.1172, 0.1382, 0.4556], ["O", 0.4523, 0.2783, 0.9585], ["O", 0.6464, 0.6774, 0.5526], ["O", 0.9305, 0.3429, 0.715], ["La", 0.8341, 0.7269, 0.7483], ["La", 0.1415, 0.0045, 0.749], ["O", 0.1191, 0.627, 0.9819], ["O", 0.3678, 0.6694, 0.7731], ["O", 0.8846, 0.4288, 0.7977], ["O", 0.248, 0.2239, 0.6335], ["Be", 0.624, 0.1289, 0.5065], ["O", 0.5634, 0.026, 0.4823], ["La", 0.4451, 0.2348, 0.8122], ["O", 0.7178, 0.3819, 0.8888], ["Be", 0.3053, 0.0115, 0.8264], ["O", 0.1785, 0.4643, 0.6821], ["O", 0.8529, 0.1649, 0.7554], ["O", 0.6322, 0.6573, 0.7847], ["Be", 0.3986, 0.0185, 0.739], ["O", 0.615, 0.121, 0.9824], ["O", 0.5666, 0.6321, 0.8807], ["Be", 0.5101, 0.7405, 0.9063], ["La", 0.7793, 0.7291, 0.9416], ["La", 0.7366, 0.1151, 0.6237], ["O", 0.4496, 0.8811, 0.7376], ["La", 0.8976, 0.9003, 0.8371], ["Be", 0.2477, 0.7413, 0.5937], ["O", 0.6059, 0.3821, 0.8031], ["O", 0.8326, 0.085, 0.8781], ["O", 0.3847, 0.6956, 0.6857], ["O", 0.3208, 0.0868, 0.8674], ["Be", 0.8336, 0.4105, 0.5864], ["La", 0.0065, 0.5708, 0.5586], ["La", 0.4178, 0.2362, 0.6831], ["O", 0.3962, 0.882, 0.4604], ["O", 0.7148, 0.2231, 0.4872], ["Be", 0.5185, 0.0654, 0.585], ["O", 0.8788, 0.7411, 0.5582], ["La", 0.7307, 0.5559, 0.8386], ["La", 0.6346, 0.0066, 0.8976], ["O", 0.7284, 0.8869, 0.7855], ["La", 0.9784, 0.2547, 0.529], ["O", 0.2498, 0.4471, 0.9471], ["O", 0.206, 0.7932, 0.7276], ["O", 0.0067, 0.8669, 0.7756]]}, "definitions": "The barrier for holes is the channel's valence edge less the insulator's, and that for electrons is the insulator's conduction edge less the channel's. By our own rule, the glass's valence edge passes over one filled level for every 20 anions, which in oxides usually puts it 0.2 to 0.7 eV under the highest, and with nitrogen can put it further. Its conduction edge passes over up to as many empty levels that are spread over fewer than ten atoms.", "run_times": ["r²SCAN and HSE06 on the channel's crystal in our DFT code (8 atoms): 40 s on 16 vCPUs (AMD EPYC).", "melt, quench and vibrations of the glass with PET-MAD, 6 runs (101 atoms): 2,463 to 2,629 s each on 4 vCPUs (AMD EPYC).", "r²SCAN relaxation of the glass in our DFT code, 6 runs (101 atoms): 337 to 591 s each on 16 vCPUs (AMD EPYC, Intel Xeon).", "levels of the glass in our DFT code, once with HSE06 and twice with dielectric-dependent PBE0, 6 runs (101 atoms): 236 to 787 s each on 16 vCPUs (AMD EPYC, Intel Xeon).", "melt and quench of the insulator on the channel with PET-MAD, 10 runs (219 atoms): 1,237 to 3,216 s each on 16 vCPUs (AMD EPYC).", "r²SCAN relaxation of the stack in our DFT code, 10 runs (219 atoms): 175 to 739 s each on 16 vCPUs (AMD EPYC, Intel Xeon)."]}